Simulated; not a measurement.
{"formula": "AlVSbO6", "space_group": "P4_2nm", "property": "dielectric response", "method": {"name": "r²SCAN+U (U = 1 eV on V) finite displacements for the vibrations and the Born charges, by forces and Berry phases, and HSE06 perturbation theory for the electronic permittivity, at 0 K, in its magnetic order", "program": "dft", "known_error": "In our tests of this method on magnetic insulators in which HSE06 gave a value, most of them with a U, the electronic permittivity was typically 5% from the measured one (12 crystals, whose mean errors reached 10%), and the static one typically 7% (15, many measured at room temperature, whose mean errors reached 21%)."}, "notes": ["Perturbation theory here doesn't take r²SCAN with spin, so the electronic permittivity is HSE06's, on the same structure.", "The indices and the reflectance, at normal incidence, hold well below the gap and above the vibrations, and the polarisability is by Clausius and Mossotti's relation. A single permittivity is a mean over directions, and the single index and the reflectance follow from the mean electronic permittivity. The principal indices are listed lowest first, and the birefringence is their spread.", "Tensors have x along a and y in the plane of a and b, and a Born tensor is that of the atom at its site's listed position, with a row for each direction of the field. An element's sites are numbered in the structure's order.", "The listed frequencies are harmonic, at Γ and transverse, with each degenerate set given once. Stability away from Γ wasn't calculated.", "The static permittivity is for a cell that keeps its shape, so it leaves out any part from a piezoelectric strain.", "The values leave out spin–orbit coupling.", "The remaining notes are on the crystal's structure and ground state.", "r²SCAN+U can choose the wrong magnetic order, or give one to a crystal that really has none.", "A U can give moments to a compound with one d electron that really has none, as it does the metal SrVO₃, and VO₂, whose ions really pair."], "structure": {"cell": {"a": 4.498, "c": 8.955}, "sites": [["Al", "2a", 0, 0, 0], ["V", "2a", 0, 0, 0.3317], ["Sb", "2a", 0, 0, 0.6652], ["O", "4c", 0.1896, 0.1896, 0.1627], ["O", "4c", 0.1985, 0.1985, 0.8369], ["O", "4c", 0.2003, 0.2003, 0.4958]], "relaxed_in": "r²SCAN+U (U = 1 eV on V)", "starting_structure": "a guess, made by putting other elements into another crystal's structure, and relaxing or resizing it with learned potentials"}, "values": {"static_permittivity": 20.9, "electronic_permittivity": 4.69, "ionic_permittivity": 16.2, "refractive_index": 2.17, "principal_refractive_indices": [2.122, 2.122, 2.25], "birefringence": 0.127, "reflectance_below_the_gap": 0.136, "electronic_polarisability_Å3_per_formula_unit": 11.9, "static_permittivity_tensor": [[23.4, 0, 0], [0, 23.4, 0], [0, 0, 15.8]], "electronic_permittivity_tensor": [[4.5, 0, 0], [0, 4.5, 0], [0, 0, 5.06]], "born_charges_e": [{"site": "Al", "mean": 3.45, "tensor": [[3.41, -0.32, 0], [-0.32, 3.41, 0], [0, 0, 3.53]]}, {"site": "V", "mean": 5.53, "tensor": [[5.36, -1.23, 0], [-1.23, 5.36, 0], [0, 0, 5.87]]}, {"site": "Sb", "mean": 5.27, "tensor": [[5.15, -0.41, 0], [-0.41, 5.15, 0], [0, 0, 5.52]]}, {"site": "O1", "mean": -2.35, "tensor": [[-2.21, -0.78, 0.46], [-0.78, -2.21, 0.46], [0.68, 0.68, -2.62]]}, {"site": "O2", "mean": -2.55, "tensor": [[-2.84, -1.52, -0.24], [-1.52, -2.84, -0.24], [-0.16, -0.16, -1.98]]}, {"site": "O3", "mean": -2.23, "tensor": [[-1.91, -0.51, -0.44], [-0.51, -1.91, -0.44], [-0.43, -0.43, -2.86]]}], "infrared_active_frequencies_cm-1": [132, 212, 258, 295, 330, 342, 361, 384, 420, 421, 463, 479, 509, 531, 566, 574, 613, 631, 651, 657, 748, 779], "permittivity_that_each_adds": [0.61, 0.48, 6.15, 2.35, 0.57, 0.02, 0.08, 0.59, 0.46, 2.11, 0.2, 1.38, 0.0, 0.29, 0.0, 0.06, 0.0, 0.0, 0.0, 0.8, 0.0, 0.01], "other_optical_frequencies_cm-1": [163, 196, 258, 279, 312, 389, 403, 413, 459, 555, 651, 681, 716, 732, 814], "highest_polar_longitudinal_frequency_cm-1": 842}, "ground_state": {"method": "r²SCAN+U", "program": "dft", "energy_above_hull_meV_per_atom": 0, "magnetic_order": "antiferromagnetic"}, "notes_on_the_results": {"notes": ["Of the 16.2 that the ions add to the mean permittivity, 6.15 comes from the vibration at 258 cm⁻¹ (kinetic energy 75% O and 24% Sb), 2.35 from that at 295 cm⁻¹ (61% V, 21% Sb and 15% O) and 2.11 from that at 421 cm⁻¹ (56% V and 35% O). The lowest vibration that adds 0.1 or more is at 132 cm⁻¹ (72% Sb and 20% V), and adds 0.61. The polar vibrations' mean frequency, weighted by what each adds and taken over inverse squares, is 284 cm⁻¹.", "The lowest optical vibration's kinetic energy is 72% Sb and 20% V, and the highest one's 100% O.", "For comparison, the crystal was relaxed again and calculated wholly in PBEsol, with a U of 2.4 eV on V. Its volume there is 0.5% larger. Its gap on the k-mesh is then 1.61 eV. That gives a mean electronic permittivity of 5.66 and a static one of 21.8, with the lowest vibration at 127 cm⁻¹. That relaxation, and any run in PBEsol with phonons or Berry phases, count in this record's times, but not in its values."]}, "run_times": {"this_property": ["r²SCAN+U finite-difference Γ-point phonons with their ground state (18 atoms, 72 k-points, spin-polarised): 3.1 min on 16 vCPUs (AMD EPYC).", "r²SCAN+U single point with Berry-phase polarisation, 22 runs (18 atoms, 196 k-points, spin-polarised): 15 to 40 s each on 16 vCPUs (AMD EPYC), summing to 9.1 min.", "HSE06 single point (18 atoms, 32 k-points, spin-polarised): 2.0 min on 16 vCPUs (AMD EPYC).", "HSE06 DFPT permittivity and Born charges with their ground state (18 atoms, 32 k-points, further k-points of its own for the field's response, spin-polarised): 3.7 min on 32 vCPUs (AMD EPYC).", "PBEsol+U single point, 5 runs (18 atoms, spin-polarised): from 10 s (36 k-points, light settings) to 28 s (192 k-points) on 4 vCPUs (AMD EPYC), summing to 83 s.", "PBEsol+U search for the lowest filling of the orbitals, 2 runs (18 atoms, 18 k-points, spin-polarised, light settings): 9 to 29 s each on 4 vCPUs (AMD EPYC).", "PBEsol+U relaxation (18 atoms, 75 k-points, spin-polarised, 5 steps): 12 s on 16 vCPUs (AMD EPYC).", "PBEsol+U single point with band energies, 3 runs (18 atoms, 192 k-points, spin-polarised): from 14 s (bands at 34 k-points) to 23 s (bands at 88 k-points) on 16 vCPUs (AMD EPYC), summing to 54 s.", "PBEsol+U DFPT Γ-point phonons, permittivity and Born charges with their ground state (18 atoms, 72 k-points, further k-points of its own for the field's response, spin-polarised): 99 s on 16 vCPUs (AMD EPYC).", "Together these used 6.6 vCPU-hours."]}}